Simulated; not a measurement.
{"formula": "BaBi2O4", "space_group": "R-3m", "property": "orbital make-up of the electronic states", "method": {"name": "r²SCAN+rVV10, with Löwdin's projections of the states", "program": "our DFT code", "known_error": "In our tests on 61 crystals, our DFT code and VASP agreed within 0.05 eV on a centre and 1 point on a share nine times in ten, but another choice of orbitals often changes a share by 10 to 60% of itself, and typically moves a centre by 0.1 eV, or by 0.3 for an early metal's d and 0.7 for a metal's p."}, "notes": ["Our DFT code projects the states on free atoms' orbitals, made orthogonal by Löwdin's method, and our own script averages over energy, so counts and shares are approximate.", "A shell's centre is the mean energy of the middle 80% of its filled states, over all its element's atoms, and its marks are the means around their 10% and 90% points. Its count includes its share of the bonds, so a formally empty shell has one too.", "What a shell has below the lowest energy that is counted, as in the 2s bands of N, O and F, is left out, so its count can be short.", "Energies are from the valence-band top, and states are counted down to −12 eV, or −17 for Ba 5p and Bi 6s. A shell may have gaps between its marks, so its centre is a mean and needn't be a level. Weight in a distant band can pull a mark far out, and the centre too.", "The shares of the highest filled and the lowest empty state are means over any states that are degenerate with them. Those within 0.3 eV can differ, since a flatter band nearby can outweigh that state.", "The rest of the states lies in shells that aren't named, such as most elements' outer s, or in no orbital, as between the atoms. Most metals' empty p shells aren't projected on, so their neighbours' counts and shares take in part of that weight.", "The empty d shell of Ba is projected on for the shares, and not for the counts.", "The d shell of Ba is wide enough to take in part of the neighbours' states, so its weight in the filled states can be too high.", "These states are calculated without spin–orbit coupling, which would split Ba 5p and Bi 6p.", "The remaining notes are on the crystal's structure and ground state.", "Without spin–orbit coupling, a wide gap in r²SCAN+rVV10 of an oxide of Bi is typically within about 10% of the measured edge of absorption."], "values": {"filled_shells": {"Ba 5p": {"electrons_per_atom": 5.9, "centre_eV": -10.31, "lower_mark_eV": -10.7, "upper_mark_eV": -8.5}, "Bi 6s": {"electrons_per_atom": 1.7, "centre_eV": -8.34, "lower_mark_eV": -10.1, "upper_mark_eV": -1.0}, "Bi 6p": {"electrons_per_atom": 1.5, "centre_eV": -3.17, "lower_mark_eV": -4.8, "upper_mark_eV": -1.1}, "O 2p": {"electrons_per_atom": 5.1, "centre_eV": -2.07, "lower_mark_eV": -5.0, "upper_mark_eV": -0.6}}, "shares_within_0.3_eV_of_the_valence_band_top_percent": {"O 2p": 76, "Bi 6s": 13, "Bi 6p": 8, "Ba 5d": 1, "the rest": 3}, "shares_within_0.3_eV_of_the_conduction_band_bottom_percent": {"Bi 6p": 56, "O 2p": 27, "Bi 6s": 1, "Ba 5d": 1, "the rest": 15}, "shares_of_the_highest_filled_state_percent": {"O 2p": 73, "Bi 6s": 17, "Bi 6p": 9, "the rest": 2}, "shares_of_the_lowest_empty_state_percent": {"Bi 6p": 56, "O 2p": 29, "the rest": 14}}, "structure": {"cell": {"a": 4.024, "c": 30.299}, "sites": [["Ba", "3a", 0, 0, 0], ["Bi", "6c", 0, 0, 0.2242], ["O", "6c", 0, 0, 0.1093], ["O", "6c", 0, 0, 0.2907]], "relaxed_in": "r²SCAN+rVV10", "starting_structure": "a calculated one from the Alexandria database"}, "ground_state": {"method": "r²SCAN+rVV10", "program": "our DFT code", "energy_above_hull_meV_per_atom": 96, "magnetic_order": "none"}, "notes_on_the_results": {"notes": ["The highest energy at which Ba 5p holds most of the states is −10.01 eV, and the next band begins 0.35 eV above that.", "The remaining notes are on the crystal's structure and ground state.", "The crystal lies 96 meV per atom above another structure of this formula, one built by analogy with a form of SrBi₂O₄, in space group C2/m."]}, "run_times": {"this_property": ["Our DFT code, r²SCAN+rVV10 single point with density of states, 2 runs (7 atoms, 7×7×7 k-mesh, 16×16×16 k-mesh for the density of states): 13 to 16 s each on 16 vCPUs (AMD EPYC).", "Of these, the runs added for the analysis of the shells (methods run: r²SCAN+rVV10) used 4.3 vCPU-minutes.", "Of these, the runs added for the analysis of the band edges (methods run: r²SCAN+rVV10) used 3.5 vCPU-minutes.", "A calculation may also rest on runs that weren't added for it."]}}